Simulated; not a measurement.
{"formula": "CuNiPdO4", "space_group": "Imma", "property": "altermagnetism and spin splitting", "method": {"name": "r²SCAN+U (U = 3 eV on Cu and 2.4 eV on Ni)", "program": "dft", "known_error": "Its classing of a given order agreed with a second analysis for all 137 antiferromagnets in our tests, so it is as sure as the calculated order and structure."}, "notes": ["These values belong to the calculated collinear order, which may well not be the real one, and another order would have others.", "In the calculated order, spins are parallel out to 2.93 Å, and opposed in all of the Cu–Ni pairs at 3.41 Å and in none of the Cu–Cu pairs at 3.45 Å. The real crystal's pattern can be another.", "The remaining notes are on the crystal's structure and ground state.", "In our tests on ten oxides and oxychlorides of divalent Cu, the gap in r²SCAN with a U missed measured ones by 0.4 eV on average, and was from 1.0 too narrow to 0.4 too wide.", "r²SCAN+U can choose the wrong magnetic order, or give one to a crystal that really has none.", "Where Cu is beyond divalent, the gap and the moments can be false: r²SCAN with a U gave both to LaCuO₃, whose films are paramagnetic metals (Wang et al., arXiv:2504.07369, 2025)."], "caution": "The crystal's structure or ground state is in some doubt; see the notes after the results.", "structure": {"cell": {"a": 5.859, "b": 5.893, "c": 8.71}, "sites": [["Cu", "4e", 0, 0.25, 0.6455], ["Ni", "4c", 0.25, 0.25, 0.25], ["Pd", "4a", 0, 0, 0], ["O", "8h", 0, 0.0124, 0.2295], ["O", "8i", 0.233, 0.25, 0.0125]], "relaxed_in": "r²SCAN+U (U = 3 eV on Cu and 2.4 eV on Ni)", "starting_structure": "a calculated one from the Alexandria database"}, "values": {"is_altermagnet": false, "largest_spin_moment_within_a_sphere_μB": 1.62, "best_other_order_less_best_altermagnet_meV_per_magnetic_atom": -19}, "ground_state": {"method": "r²SCAN+U", "program": "dft", "energy_above_hull_meV_per_atom": 25, "magnetic_order": "antiferromagnetic", "kind_of_order_is_decided_in_this_method": false}, "notes_on_the_results": {"notes": ["It isn't an altermagnet, since a translation takes one spin's atoms to the other's, which makes the two spins' bands the same at every k-point. Of the orders that were searched, the best altermagnet lies 19 meV per Cu or Ni atom higher. That compares the best order of each sort on the structure and k-points of the search's rougher runs, and so leaves out what each gains by relaxing.", "The remaining notes are on the crystal's structure and ground state.", "The magnetic order is undecided, since the lowest states are too close to rank with confidence."]}}